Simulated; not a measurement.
{"formula": "ZnFe2O4", "space_group": "Fd-3m", "property": "relaxed structure and ground state", "method": {"name": "PBE+D3", "program": "dft", "in_general": "The crystal is relaxed with density functional theory in a plane-wave PAW code, using PBE+D3, with spin. That is PBE, a GGA functional, with the D3(BJ) correction for dispersion forces. DFT starts from a learned potential's guess (PET-MAD or PET-OMat) where that lies near the starting structure, and from the starting structure too where the guess goes far. A few collinear magnetic orders are tried wherever a moment survives, and the relaxation keeps the starting symmetry unless such an order lowers it. All this is at 0 K, for perfectly ordered crystals, without zero-point energy, spin–orbit coupling or a Hubbard U."}, "structure": {"origin_choice": 2, "cell": {"a": 8.445}, "sites": [["Zn", "8a", 0.125, 0.125, 0.125], ["Fe", "16d", 0.5, 0.5, 0.5], ["O", "32e", 0.2606, 0.2606, 0.2606]], "relaxed_in": "PBE+D3", "starting_structure": "a measured one from the Crystallography Open Database", "before_relaxation": {"space_group": "Fd-3m", "origin_choice": 2, "cell": {"a": 8.441}, "sites": [["Zn", "8a", 0.125, 0.125, 0.125], ["Fe", "16d", 0.5, 0.5, 0.5], ["O", "32e", 0.2605, 0.2605, 0.2605]]}}, "values": {"volume_Å3_per_atom": 10.75, "density_g_per_cm3": 5.32, "formation_energy_eV_per_atom": -1.267, "band_gap_eV": 0.32, "least_direct_gap_eV": 0.32, "magnetic_order": "antiferromagnetic", "net_spin_moment_μB_per_formula_unit": 0.0, "largest_atomic_spin_moment_μB": 3.6}, "measured": ["Measured at an unlisted temperature: a = 8.441 Å (Levy et al., Physics and Chemistry of Minerals, 2000; COD 9006893). The relaxed volume is 0.1% larger. In the measured cell, the relaxed fractional coordinates put every atom within 0.01 Å of its measured place."], "notes_on_the_results": {"notes": ["Relaxed ZnFe₂O₄: space group Fd-3m, 14 atoms in the primitive cell, 10.75 Å³ per atom, 5.32 g/cm³", "Neighbours: Zn has 4 O at 1.98 Å [ZnO₄ tetrahedron]. Fe has 6 O at 2.03 Å [FeO₆ octahedron, angles 85 to 95°]. O has 1 Zn at 1.98 Å and 3 Fe at 2.03 Å. The shortest Fe–Fe distance is 2.99 Å, Zn–Fe 3.50 Å and Zn–Zn 3.66 Å.", "Formation energy: −1.267 eV per atom, from hcp Zn (space group P6_3/mmc), ferromagnetic bcc Fe (space group Im-3m) and O₂ molecules.", "Magnetism: antiferromagnetic, with no net moment. Spins are opposed in 2/3 of the Fe–Fe pairs at 2.99 Å. The spins form (210) layers 0.9 Å apart, two up and two down. The moments within atomic spheres, whose radii are about 0.4 of each atom's shortest bond and so grow with it, are Fe ±3.60, O ±0.08 μB.", "This is the lowest state found from 14 collinear starts. On the structure relaxed from parallel spins, rougher runs with fewer k-points give the states these energies in meV per Fe, by the share of Fe–Fe pairs that are opposed: this order (2/3 at 2.99 Å and 1/3 at 5.19 Å), −142; 2/3 at 2.99 Å and 2/3 at 5.19 Å, −127; 1/3 at 2.99 Å and 2/3 at 5.19 Å, −96; half at 2.99 Å and half at 5.19 Å, −94; parallel, 0. With each relaxed and with the full k-points, this state lies 150 meV per Fe below parallel spins. The list leaves out the state without moments, which lies at +415. In the list, the states at −127, −96, −94 and 0 are metals.", "This order strains the crystal by up to 0.6% and shifts atoms by up to 0.02 Å, which is averaged out in the structure above. Before that averaging, Fe has 6 O (2 at 2.01, 2 at 2.02 and 2 at 2.04 Å).", "Band gap (PBE+D3): 0.32 eV, direct. That is in the zone of the magnetic cell, which is twice as large as the crystal's primitive cell and folds its bands."]}, "run_times": {"this_calculation": ["PBE+D3 single point, 19 runs: from 3 s (14 atoms, 5×5×5 k-mesh, light settings) to 88 s (28 atoms, 64 k-points, spin-polarised, light settings) on 4 vCPUs (Intel Xeon), summing to 9.2 min.", "PBE+D3 single point, 2 runs (spin-polarised): 29 s (28 atoms, 150 k-points) and 39 s (14 atoms, 5×5×5 k-mesh, light settings) on 16 vCPUs.", "PBE+D3 relaxation, 3 runs (spin-polarised): from 15 s (14 atoms, 7×7×7 k-mesh, 5 steps) to 5.3 min (28 atoms, 64 k-points, 6 steps) on 16 vCPUs (Intel Xeon), summing to 6.3 min.", "PBE+D3 relaxation (14 atoms, 7×7×7 k-mesh, 7 steps): 61 s on 4 vCPUs (Intel Xeon).", "PBE+D3 single point with band energies, 2 runs (28 atoms, 150 k-points, spin-polarised): 54 s (bands at 66 k-points) and 99 s (bands at 9 k-points) on 16 vCPUs.", "s-dftd3, D3 dispersion energies at several volumes (14 atoms): 1 s on 4 vCPUs (AMD EPYC).", "Together these used 3.4 vCPU-hours."]}}